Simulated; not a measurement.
{"formula": "Cd3BeS4", "space_group": "P-43m", "property": "point defect", "of": {"defect": "interstitial H"}, "method": {"name": "r²SCAN supercell at one k-point, searched from several starting structures in PBEsol, corrected for its size, and set against HSE06's band edges", "program": "VASP 6.6.1, with our DFT code for the band edges and the permittivity, and pydefect 0.10.1 for the correction", "known_error": "Hydrogen's levels were 0.07 eV from measured ones on average in eight semiconductors; formation energies were 0.5 eV off for Schottky and Frenkel pairs, nearly all in halides, and a like calculation of neutral oxygen vacancies was 0.8 eV off."}, "notes": ["Charges from +1 to −1 were calculated, in a supercell of 48 atoms whose images lie 9.7 Å apart. There, at one mean-value k-point, away from Γ, VASP relaxed ten defect structures with PBEsol, and then, with r²SCAN, the best at each charge that the defect held. A relaxation stops, often at its first step in the second functional, once it is predicted to gain under 4 meV more in the first or 8 meV in the second, and that gain is counted. One that runs out of steps may have up to 50 meV left. The size correction (after Kumagai and Oba) uses a static permittivity of 9.0.", "Only its likeliest places were calculated, so a lower one may have been missed. Only the nearest neighbours are listed, so longer bonds may be left out. HSE06 often makes so wide a gap too narrow, by a few tenths of an eV or, in the widest, by over 2 eV, so levels may lie further from one edge or both than is given, and one just inside the true gap may be missed. The edges' error also passes into the formation energies of charged states, and of those with a shallow or localised carrier.", "The remaining notes are on the crystal's structure and ground state.", "The gap in r²SCAN is typically 20 to 30% too narrow, by our tests."], "structure": {"cell": {"a": 5.616}, "sites": [["Cd", "3c", 0, 0.5, 0.5], ["Be", "1a", 0, 0, 0], ["S", "4e", 0.2216, 0.2216, 0.2216]], "relaxed_in": "r²SCAN", "starting_structure": "a calculated one from the Alexandria database"}, "values": {"host_band_gap_eV": 2.76, "stable_charges": [1, -1], "transition_levels": [{"charges": "+1/-1", "above_valence_band_eV": 2.12, "below_conduction_band_eV": 0.64}], "formation_energy_with_fermi_level_at_valence_band_top_eV": {"+1": -0.07, "-1": 4.16}, "formation_energy_with_fermi_level_in_mid_gap_eV": 1.31, "growth_for_these_energies": {"favours_the_defect": "most", "chemical_potentials_from_elements_at_0_K_eV": {"H": -0.71}, "in_equilibrium_with": ["H₂ gas at 1000 K and 1 bar"]}}, "ground_state": {"method": "r²SCAN", "program": "our DFT code", "energy_above_hull_meV_per_atom": 51, "magnetic_order": "none"}, "notes_on_the_results": {"notes": ["Aligned by the mean electrostatic potential, HSE06's valence-band top lies 0.42 eV below r²SCAN's, and its conduction-band bottom 0.16 eV above r²SCAN's, whose gap is 2.18 eV with the supercell's settings. Unless it is said below, a deep level stays put while those edges move, so its depth changes by that edge's shift.", "The level (+1/−1) takes more than one electron at once (negative U), and there the charge 0 lies 0.45 eV higher with its electron self-trapped (and its self-interaction taken out).", "At a charge of +1, it has 1 S at 1.32 Å, and one S atom has moved 0.8 Å away from it. At a charge of −1, it has 3 Cd at 2.05 Å.", "The following capture's numbers are only for information, and aren't settled, since one of its two states is never stable. At a charge of 0 the defect can capture a hole from the valence-band top, which frees 2.57 eV. The atoms then move, by 2.3 amu^½ Å in mass-weighted distance, and give 1.51 eV to phonons, so the emission peaks at 1.06 eV. Of that relaxation, 0.12 eV is the correction for the cell's size, mostly for the ions' polarisation beyond it. The motion and its forces are only those within the cell. By the forces that set off that motion, the phonons' mean energy is 141 meV, and so the Huang–Rhys factor is 11. That makes the band 1.09 eV wide at half its height in the cold, and 1.09 eV at 300 K. The two states' parabolas cross 0.19 eV up, which is the classical barrier to capture without light. Any error in HSE06's gap passes into these energies. This capture is at the level (+1/0), 2.57 eV above the valence-band top and 0.19 eV below the conduction-band bottom. That isn't among the levels above, since the state at a charge of 0 misses being stable by 0.45 eV where it comes nearest. In that state the electron traps itself. 37% of its orbital is on one S, with 18% on one Be and 17% on one H nearby. The S's bond to H, of 1.32 Å, lengthens by 0.39 Å, and its 3 bonds to Cd, of 2.58 Å, shorten by 0.08 Å. Of the atoms that hold it, one Be and one H close from 2.32 to 1.55 Å.", "With the Fermi level at the valence-band top, the formation energy is 2.49 eV at a charge of 0. By these runs that charge is never stable.", "H₂ is taken as no richer than at 1000 K and 1 bar, and all else is at 0 K. Steam and hydrogen's other gaseous compounds are counted only as solids at 0 K, so in a crystal that hydrogen reduces easily the true formation energy is higher. With the Fermi level less than 0.07 eV above the valence-band top its energy is below zero, so it would form until it had pushed the Fermi level back."]}, "run_times": {"this_property": ["Our DFT code, r²SCAN single point (8 atoms, 54 k-points): 6 s on 4 vCPUs (AMD EPYC).", "Our DFT code, HSE06 single point with band energies (8 atoms, 54 k-points, bands at 2 k-points): 23 s on 16 vCPUs (AMD EPYC).", "Our DFT code, r²SCAN single point with band energies (8 atoms, 5×5×5 k-mesh, bands at 4 k-points): 6 s on 4 vCPUs (AMD EPYC).", "Our DFT code, r²SCAN DFPT Γ-point phonons, permittivity and Born charges with their ground state (8 atoms, 5×5×5 k-mesh, further k-points of its own for the field's response): 24 s on 16 vCPUs (AMD EPYC).", "pydefect, finite-size charge corrections, 13 runs: 2 s each on 4 vCPUs (AMD EPYC), summing to 26 s.", "Its runs, timed or not, include those on the perfect crystal, and any on an element, but not those behind its hull of competing phases."]}}